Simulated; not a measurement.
{"formula": "RhPd2", "space_group": "Immm", "property": "Bader charges", "method": {"name": "r²SCAN, with Bader's analysis of the density", "program": "our DFT code", "known_error": "In our tests on over 100 crystals, our DFT code's and VASP's mean charges of an element differed by 0.01 e in the median, and by about 0.3 e at most, in perchlorates, where our DFT code's match a calculation with all the electrons."}, "notes": ["A Bader charge is not an oxidation state: in a salt it's usually smaller, and in an alloy it also counts how the atoms share the space.", "Our own script averages the atoms' charges, and gives any maximum of the density on a bond between two like atoms of a non-metal or metalloid to those atoms.", "Electrons between the atoms, as in an electride, count as an atom's unless the density has a maximum there.", "The remaining notes are on the crystal's structure and ground state.", "r²SCAN can give a metal moments that are too large, or that the real one lacks, and can choose the wrong order."], "caution": "The crystal's structure or ground state is in some doubt; see the notes after the results.", "structure": {"cell": {"a": 2.743, "b": 3.911, "c": 8.236}, "sites": [["Rh", "2a", 0, 0, 0], ["Pd", "4i", 0, 0, 0.335]], "relaxed_in": "r²SCAN", "starting_structure": "a calculated one from the Alexandria database"}, "values": {"mean_charges_e": {"Rh": 0.12, "Pd": -0.06}, "mean_basin_volumes_Å3": {"Rh": 14.7, "Pd": 14.7}}, "ground_state": {"method": "r²SCAN", "program": "our DFT code", "energy_above_hull_meV_per_atom": 60, "magnetic_order": "ferromagnetic"}, "notes_on_the_results": {"notes": ["The remaining notes are on the crystal's structure and ground state.", "The ground state leaves out spin–orbit coupling, which is strong on Rh, and can change or remove the moments, and with them the order and any gap."]}, "run_times": {"this_property": ["Our DFT code, r²SCAN single point with Bader charges (3 atoms, 4,608 k-points, spin-polarised): 73 s on 4 vCPUs (Intel Xeon)."]}}